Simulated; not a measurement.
{"material": "amorphous Sn₅₇In₂₀Ga₁₄Al₉ oxide", "nominal_atomic_percent": {"Al": 3.23, "Ga": 5.03, "In": 7.18, "O": 64.09, "Sn": 20.47}, "how_its_cells_were_made": "The learned potential PET-MAD-S 1.6 cooled 6 melts of about 103 atoms (starting temperature 3200 to 3900 K) at 70 to 86 K/ps, with its pressure corrected to DFT's, to 45% of their starting temperature, and then to 300 K in a few ps. VASP, in r²SCAN+rVV10 without spin, then relaxed each glass's atoms and volume at 0 K. Springs kept the hot anions from pairing. So fast a quench leaves more disorder than a real glass has, and the composition may really crystallise or unmix.", "cell": "Number 1 of 6. One cell's values scatter about the glass's.", "atoms_in_the_cell": {"Al": 3, "Ga": 5, "In": 8, "O": 66, "Sn": 21}, "structure": {"method": "A learned potential's quench, last relaxed in r²SCAN+rVV10 by our DFT code.", "cubic_cell_side_angstrom": 10.92, "positions_angstrom": {"Al": [[1.34, 0.65, 3.6], [9.79, 10.27, 2.35], [10.41, 0.4, 9.91]], "Ga": [[7.85, 1.48, 10.33], [1.58, 10.73, 0.61], [6.79, 9.24, 7.69], [2.85, 1.82, 9.48], [1.82, 4.72, 10.86]], "In": [[8.11, 5.61, 0.09], [5.28, 3.25, 10.55], [8.21, 8.82, 10.5], [5.59, 3.52, 3.84], [2.49, 7.09, 2.02], [7.7, 0.84, 5.03], [5.68, 1.07, 7.58], [2.86, 8.8, 5.66]], "O": [[2.51, 10.24, 4.21], [7.64, 3.47, 3.97], [5.77, 10.26, 8.89], [6.78, 9.74, 0.83], [4.1, 8.42, 10.26], [6.84, 10.55, 6.46], [10.52, 0.44, 0.97], [5.96, 1.19, 0.1], [1.47, 7.07, 5.98], [9.66, 8.91, 1.24], [6.0, 1.25, 3.82], [8.15, 1.87, 1.24], [6.18, 4.86, 0.55], [9.94, 3.47, 7.11], [0.31, 7.11, 3.44], [2.08, 0.96, 1.9], [9.58, 1.29, 5.58], [9.54, 7.08, 10.25], [10.06, 9.22, 6.04], [1.12, 1.3, 5.43], [2.03, 2.37, 7.82], [4.5, 2.19, 8.83], [1.43, 7.46, 9.29], [6.84, 7.27, 10.54], [3.02, 7.36, 3.97], [7.51, 5.11, 6.35], [2.96, 1.89, 3.89], [3.11, 3.19, 10.82], [8.51, 6.29, 2.48], [1.02, 3.64, 1.28], [6.92, 2.33, 6.44], [3.67, 8.28, 7.56], [7.09, 2.62, 9.13], [0.03, 2.21, 3.21], [4.95, 5.5, 9.21], [0.74, 6.25, 0.97], [0.06, 10.37, 3.56], [9.5, 4.33, 1.12], [9.72, 2.31, 10.11], [10.02, 4.77, 4.29], [4.75, 3.01, 2.01], [4.48, 6.47, 5.62], [4.69, 7.5, 1.86], [6.06, 5.72, 3.69], [0.81, 4.61, 9.27], [1.1, 1.51, 10.09], [8.69, 10.81, 9.92], [4.16, 0.85, 6.05], [1.73, 8.88, 1.09], [8.39, 8.56, 8.31], [6.32, 7.47, 7.33], [4.75, 10.72, 2.02], [2.84, 5.37, 7.31], [8.51, 7.16, 5.27], [10.47, 0.82, 8.13], [8.24, 10.77, 3.12], [10.22, 6.41, 7.08], [3.17, 5.88, 0.39], [1.41, 3.91, 5.57], [3.14, 10.84, 10.16], [2.6, 4.87, 3.1], [8.21, 5.16, 8.85], [4.99, 9.2, 4.69], [1.75, 9.94, 7.22], [0.6, 9.84, 9.96], [4.15, 3.83, 5.39]], "Sn": [[0.18, 8.03, 0.07], [1.09, 6.11, 7.87], [8.23, 6.7, 7.5], [10.58, 2.97, 5.05], [4.3, 0.13, 4.0], [10.49, 7.5, 5.24], [5.08, 7.42, 3.82], [2.52, 9.16, 8.97], [10.18, 2.46, 1.3], [2.77, 5.43, 5.06], [6.72, 0.55, 1.97], [7.96, 5.42, 4.29], [0.04, 10.86, 6.44], [4.59, 6.48, 7.59], [5.05, 6.56, 0.06], [10.38, 5.62, 2.41], [5.04, 10.14, 10.83], [2.78, 2.96, 2.12], [2.84, 2.38, 5.96], [7.92, 3.6, 7.58], [0.18, 2.74, 8.61]]}}, "density": {"method": "The volume that VASP's r²SCAN+rVV10 gave after the learned potential's quench.", "known_error": "It was 4% from the measured density (root mean square) in 45 oxide glasses and dense films.", "g_per_cm3": 6.24}, "thermal_conductivity": {"method": "Calculated by the harmonic theory of Allen and Feldman, in r²SCAN+rVV10 without spin, by our plane-wave PAW DFT code. That relaxed the cell's atoms again at its volume, to 0.003 eV/Å, and found its force constants by perturbation theory, at 500 eV and Γ. They were interpolated to 4×4×4 wavevectors, with the long-ranged forces of the Born charges. A mode's diffusivity sums its couplings to the others by the heat flux, and we gave that sum's delta function a Gaussian's standard deviation of 1.1 meV, which is four spacings of the lower half of the modes. The modes have Bose–Einstein statistics, and the structure is frozen at every temperature. Anharmonicity, the long free paths of sound waves, any electrons' heat and a film's interfaces are left out.", "known_error": "It usually reads low, and it failed its check on films. For about 55 bulk oxide glasses at room temperature, it gave a median 0.8 of the measured value, and 0.65 to 1.1 for eight in ten. About a quarter of those were measured as diffusivities, which we multiplied by our own heat capacities. For 19 oxide and nitride films the median was 0.8 too, but that range was 0.5 to 1.6, and it predicted the changes between one laboratory's films no better than assuming none. In–Zn and In–Ga–Zn oxides read 0.45 to 0.75, and no oxide of Hf or Zr could be checked. Other temperatures are nearly unchecked, and the cold values can be much lower still, as Si₃N₄'s was at 100 K.", "at_300_k_w_per_m_k": 0.739, "along_x_y_and_z_at_300_k_w_per_m_k": [0.752, 0.726, 0.738], "by_temperature_w_per_m_k": {"100 K": 0.388, "150 K": 0.524, "200 K": 0.621, "250 K": 0.69, "300 K": 0.739, "400 K": 0.799, "500 K": 0.833, "600 K": 0.852}}, "dielectric_response": {"method": "Perturbation theory in r²SCAN+rVV10 by our DFT code, on a shifted 2×2×2 mesh, with the ions' part from the harmonic modes at Γ. One soft mode can dominate that part in a cell.", "known_error": "These weren't themselves checked against measurements. In 356 oxide cells both constants were a median 2% above those of a method in VASP, whose static constant erred by about 25% against measured oxides. That one was 1.6 to 1.8 times too high for five of nine films with much La or Zr, and only 0.4 to 0.6 of the four highest measured constants, those of Nb₂O₅, SrTa₂O₆, LaLuO₃ and a bismuth borate.", "electronic_dielectric_constant": 4.16, "static_dielectric_constant": 13.3, "mean_born_charges_e": {"Al": 2.94, "Ga": 3.05, "In": 3.37, "O": -2.06, "Sn": 4.03}}, "run_times": ["r²SCAN+rVV10 relaxation, perturbation theory with a field and Allen–Feldman sums in our DFT code (103 atoms): 633 s on 16 vCPUs (AMD EPYC)."]}